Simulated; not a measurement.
{"formula": "CrFe6Al5", "space_group": "Cmmm", "property": "Bader charges", "method": {"name": "r²SCAN, with Bader's analysis of the density", "program": "our DFT code", "known_error": "In our tests on over 100 crystals, our DFT code's and VASP's mean charges of an element differed by 0.01 e in the median, and by about 0.3 e at most, in perchlorates, where our DFT code's match a calculation with all the electrons."}, "notes": ["Sites are numbered by element in the order of the structure's list, and are given only where an element's atoms differ by 0.05 e or more.", "A Bader charge is not an oxidation state: in a salt it's usually smaller, and in an alloy it also counts how the atoms share the space.", "Our own script averages the atoms' charges, and gives any maximum of the density on a bond between two like atoms of a non-metal or metalloid to those atoms.", "Electrons between the atoms, as in an electride, count as an atom's unless the density has a maximum there.", "The remaining notes are on the crystal's structure and ground state.", "r²SCAN puts the magnetic metals Cr, Fe and Co too low in energy beside many of their compounds, so one that has been made can seem unstable, most of all where that element is among its competing phases.", "r²SCAN can give a metal moments that are too large, or that the real one lacks, and can choose the wrong order."], "values": {"mean_charges_e": {"Cr": 0.43, "Fe": -1.28, "Al": 1.45}, "charges_of_unlike_sites_e": {"Fe1": -1.24, "Fe2": -1.3}, "mean_basin_volumes_Å3": {"Cr": 11.4, "Fe": 16.8, "Al": 7.4}}, "structure": {"cell": {"a": 4.207, "b": 12.78, "c": 5.562}, "sites": [["Cr", "2a", 0, 0, 0], ["Fe", "4l", 0, 0.5, 0.2567], ["Fe", "8n", 0, 0.1665, 0.2461], ["Al", "2d", 0, 0, 0.5], ["Al", "4i", 0, 0.3375, 0], ["Al", "4j", 0, 0.3309, 0.5]], "relaxed_in": "r²SCAN", "starting_structure": "a calculated one from the Alexandria database"}, "ground_state": {"method": "r²SCAN", "program": "our DFT code", "energy_above_hull_meV_per_atom": 126, "magnetic_order": "antiferromagnetic"}, "run_times": {"this_property": ["Our DFT code, r²SCAN single point with Bader charges (24 atoms, 288 k-points, spin-polarised): 2.4 min on 16 vCPUs (AMD EPYC)."]}}